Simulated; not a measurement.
{"formula": "Ca(AsF6)2", "space_group": "P-4m2", "property": "spin–orbit splittings at the band edges", "method": {"name": "r²SCAN with spin–orbit coupling", "program": "dft", "known_error": "In our tests on 11 semiconductors with no atom heavier than tellurium, r²SCAN's split-off energies were typically 5% under the measured ones (in Carrier and Wei, arXiv:cond-mat/0403409), while its gaps are usually too narrow, and its spin splittings have had only one test against measurement (Sakano et al., arXiv:1205.3005)."}, "notes": ["The bands, and so the gap, were made self-consistent with spin–orbit coupling, with no atom moved.", "The remaining notes are on the crystal's structure and ground state.", "The gap of a halide in r²SCAN+rVV10 is typically 25 to 35% too narrow, by our tests."], "values": {"r²SCAN_gap_without_the_coupling_eV": 6.39, "r²SCAN_gap_with_the_coupling_eV": 6.39, "valence_top_at": "M", "conduction_bottom_at": "Γ", "valence_spin_splitting_meV": 0, "valence_spin_splitting_coefficient_α_eV_Å": "under 0.05", "conduction_spin_splitting_meV": 0, "conduction_spin_splitting_coefficient_α_eV_Å": "under 0.05"}, "structure": {"cell": {"a": 5.281, "c": 7.47}, "sites": [["Ca", "1a", 0, 0, 0], ["As", "2g", 0, 0.5, 0.2522], ["F", "2g", 0, 0.5, 0.0123], ["F", "2g", 0, 0.5, 0.4778], ["F", "8l", 0.2269, 0.2619, 0.2347]], "relaxed_in": "r²SCAN+rVV10", "starting_structure": "a calculated one from the Materials Project"}, "ground_state": {"method": "r²SCAN+rVV10", "program": "dft", "energy_above_hull_meV_per_atom": 42, "magnetic_order": "none"}, "notes_on_the_results": {"notes": ["Without the coupling, neither edge is a threefold level that lies clear of the other bands, so no split-off energy is given.", "Spins at the valence edge: the band's two branches lie within 1 meV of each other. Near M they have no splitting that is linear in k, or one with a coefficient under 0.05 eV Å.", "Spins at the conduction edge: the band's two branches lie within 1 meV of each other. Near Γ they have no splitting that is linear in k, or one with a coefficient under 0.05 eV Å.", "The remaining notes are on the crystal's structure and ground state.", "The crystal lies 42 meV per atom above another structure of this formula, one built by analogy with a form of MnAs₂F₁₂, in space group I-42d."]}, "run_times": {"this_property": ["r²SCAN single point, 2 runs (15 atoms): 9 s (75 k-points) and 12 s (245 k-points) on 4 vCPUs (AMD EPYC).", "r²SCAN single point with band energies, 2 runs (15 atoms, 75 k-points): 10 s (bands at 6 k-points) and 12 s (bands at 40 k-points) on 4 vCPUs (AMD EPYC).", "r²SCAN+SOC single point with band energies (15 atoms, 75 k-points, with a search for the band edges over many further k-points): 31 s on 16 vCPUs (AMD EPYC).", "Together these used 11 vCPU-minutes."]}}